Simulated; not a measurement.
{"step": "CHC* → CH* + C*", "face": "Ru(10-11)", "about": "Part of a network of reactions for the thermal atomic layer deposition of Ru on itself. The slab was cut from the crystal at rev-vdW-DF2's lattice (a = 2.711, c = 4.276 Å), and is 6.5 Å thick, with its lowest 50% of atoms held. In rev-vdW-DF2 its surface energy is 10% above that of the lowest face that was tried, (0001). In rev-vdW-DF2's tests of this slab with Cl, CO and an adatom, a finer k-mesh than the energies' moved an energy of adsorption by up to 0.02 eV (1.0%), a wider cell (where the site was the same) by 0.008 eV (0.4%), and more held layers by 0.09 eV (4.8%), where the percentages are of those energies' mean size.", "method": "Plane-wave PAW DFT in our DFT code. rev-vdW-DF2 made the structures and vibrations, from starts that learned potentials proposed, and r²SCAN+rVV10, optB88-vdW and RPBE are single points on those structures. optB88-vdW is close kin to rev-vdW-DF2, so their agreement shows little, and RPBE has no dispersion, so it binds large fragments too weakly. A star marks what is adsorbed. Each fragment is alone in its cell on a clean face, where a film that grows is crowded and rough. Energies are electronic, with no zero-point energy unless they say so. The slab is Ru56, with its lowest 28 atoms held, in a cell of 0.93 nm² by 22.5 Å, with a dipole correction. Its k-mesh is 2×2 shifted for structures and 3×3 for energies, which are extrapolated from a Gaussian smearing of 0.2 eV. Each energy had a search for lower electronic states. rev-vdW-DF2's also tested for a magnet, and the other methods have spin only where it found one. Wavenumbers are with the slab held still, so by the reduced mass the stretch of a bond to one of its atoms is too low, by up to about half where that atom is much the lighter. Reactants and products are each at their lowest found, and apart, from runs that aren't among those timed here. Atoms count as bonded within 1.22 times the sum of their covalent radii plus 0.1 Å, and hollows of different stacking aren't told apart.", "search": "The learned potential PET-MAD began 18 scans and 40 guesses with the bonds half made, and refined the lowest, which it also tried at 24 other places. Another learned potential climbed from 32 copies of the lowest tops. DFT tried 1 of the lowest paths, and a lower one may exist. Moves between sites and conformers are taken to be faster than the step. One calculator jumped between all these structures, which is the likely cause of any warning on its trajectory's energy.", "known_errors": ["Against 15 barriers of small molecules on Ru, Rh, Ir and NiAl, derived from measurements (three are those of functionals that match molecular beams, one of them RPBE), the mean absolute error was 0.41 eV (46% of the mean size) in rev-vdW-DF2, 0.50 (55%) in r²SCAN+rVV10, 0.35 (39%) in optB88-vdW and 0.16 (18%) in RPBE. On average rev-vdW-DF2 put the 7 from the gas 0.56 eV (77%) too low, the 5 splittings on the surface 0.29 eV (31%) too low and the 3 recombinations 0.28 eV (22%) too high. In rev-vdW-DF2, 29 differences between them of over 0.2 eV (0.87 on average) were 58% off, and 86% had the right sign. So rev-vdW-DF2 missed our pass mark (0.2 eV and 25%, with differences under 50% off and 85% right in sign). RPBE met it. Trends between faces are barely tested. No measured case had a halogen, a precursor or a large ligand, or was on Mo or a silicide.", "A random 162 steps were searched again on PET-MAD alone, about three times as hard and from another seed. In rev-vdW-DF2 its top was over 0.1 eV lower (about 14% of a typical barrier) in 24, and that much higher in 11. Only 10 of the lower ones were converged saddles that lead to the products, and those were at most 0.5 eV lower.", "As a test of the program alone, VASP made r²SCAN+rVV10 single points on the same structures for 1099 steps of smaller fragments without spin. Its barriers differed from our DFT code's by a mean 0.004 eV (0.6% of their mean size), and by at most 0.03."], "outcome": "The top is a saddle that was converged on DFT's forces, with a negative curvature along its mode. DFT relaxations from its two sides gave the structures before and after it. Those could stop at 0.05 eV/Å, so either may be a shelf and no true minimum.", "top_above_the_reactants_eV": {"rev-vdW-DF2": 0.52, "r²SCAN+rVV10": 0.52, "optB88-vdW": 0.58, "RPBE": 0.55, "range": "0.06 eV, 11% of their mean size (0.06 eV without RPBE)"}, "reaction_energy_eV": {"rev-vdW-DF2": -1.05, "r²SCAN+rVV10": -1.2, "optB88-vdW": -0.97, "RPBE": -0.96, "range": "0.24 eV, 23% of their mean size (0.23 eV without RPBE)", "signs": "agree"}, "rates": {"about": "By transition-state theory, at kT/h over the highest in free energy of the top and the two sides, with no tunnelling, diffusion or count of equivalent paths. Where two fragments meet, a constant is per site, and is to be multiplied by both coverages. The adsorbate's atoms vibrate harmonically on a rigid slab, with imaginary modes and those under 50 cm⁻¹ raised to that, which understates the entropy of what is loosely bound.", "°C": [200, 300, 400], "forward": {"rev-vdW-DF2_zero_point_change_to_the_top_eV": -0.05, "rev-vdW-DF2_prefactor_over_the_top_at_300_°C_per_s": "5.6e+12", "log10_rate_constant_per_s": {"rev-vdW-DF2": [7.7, 8.6, 9.2], "r²SCAN+rVV10": [7.7, 8.6, 9.3], "optB88-vdW": [7.0, 8.0, 8.8], "RPBE": [7.3, 8.3, 9.0], "range": [0.7, 0.6, 0.5], "range_without_RPBE": [0.7, 0.6, 0.5]}}, "backward": {"rev-vdW-DF2_zero_point_change_to_the_top_eV": -0.01, "rev-vdW-DF2_prefactor_over_the_top_at_300_°C_per_s": "8.6e+12", "log10_rate_constant_per_s": {"rev-vdW-DF2": [-3.8, -0.8, 1.3], "r²SCAN+rVV10": [-5.2, -2.0, 0.2], "optB88-vdW": [-3.5, -0.6, 1.4], "RPBE": [-3.1, -0.3, 1.7], "range": [2.1, 1.7, 1.5], "range_without_RPBE": [1.7, 1.4, 1.2]}}}, "in_rev-vdW-DF2": {"apart": {"CHC*": "C to 4 Ru; C to 2 Ru", "CH*": "C to 4 Ru", "C*": "C to 5 Ru"}, "along_the_path": {"before": {"eV_against_the_top_on_the_structures_mesh": -0.55, "parting_C1–C2_Å": 1.39, "bonded": "C to 4 Ru; C to 2 Ru"}, "top": {"eV_against_the_top_on_the_structures_mesh": 0.0, "parting_C1–C2_Å": 1.92, "bonded": "C to 4 Ru; C to 3 Ru"}, "after": {"eV_against_the_top_on_the_structures_mesh": -0.32, "parting_C1–C2_Å": 2.53, "bonded": "C to 5 Ru; C to 3 Ru"}}, "at_the_top": {"bonds_to_the_slab_Å": {"C1–Ru(s)": [2.04, 2.05, 2.07, 2.08], "C2–Ru(s)": [2.04, 2.09, 2.09]}, "own_bonds_Å": {"C1–C2": 1.92, "C2–H3": 1.1}, "bader_charge_e": -1.02, "bader_charges_e": {"C1": -0.65, "C2": -0.46, "H3": 0.09}, "work_function_eV": {"clean": 5.2, "with_it": 5.05}, "d_band_centre_of_the_bonded_atoms_when_clean_eV": -1.38, "largest_move_of_a_slab_atom_Å": 0.07, "wavenumbers_cm-1": "368i 317 355 413 500 586 739 835 3030", "structure_Å": "C1 0.00 0.00 0.61; C2 1.82 0.01 1.23; H3 1.75 0.01 2.32; Ru(s) 1.25 -1.38 -0.23; Ru(s) 1.25 1.40 -0.23; Ru(s) -1.44 1.38 0.04; Ru(s) -1.44 -1.38 0.05; Ru(s) 3.49 0.01 0.05"}}, "run_times": ["a search for a fragment's poses with the learned potential PET-MAD (59 atoms): 87 s on 16 vCPUs (AMD EPYC).", "a search for a step's saddles with the learned potential PET-MAD (59 atoms): 406 s on 16 vCPUs (AMD EPYC).", "rev-vdW-DF2 search for a saddle and its ends in our DFT code, with the learned potential PET-MAD choosing the steps (59 atoms): 235 s on 16 vCPUs (AMD EPYC).", "rev-vdW-DF2 relaxation of a slab in our DFT code (56 atoms): 27 s on 16 vCPUs (AMD EPYC).", "rev-vdW-DF2 single point on a slab in our DFT code, with a search for lower electronic states, 3 runs (56 to 59 atoms): 19 to 218 s each on 16 vCPUs (AMD EPYC).", "r²SCAN+rVV10 single point on a slab in our DFT code, with a search for lower electronic states, 2 runs (56 to 59 atoms): 134 to 198 s each on 16 vCPUs (AMD EPYC).", "optB88-vdW single point on a slab in our DFT code, with a search for lower electronic states, 2 runs (56 to 59 atoms): 37 to 45 s each on 16 vCPUs (AMD EPYC).", "RPBE single point on a slab in our DFT code, with a search for lower electronic states, 2 runs (56 to 59 atoms): 49 to 65 s each on 16 vCPUs (Intel Xeon).", "searches for saddles and their ends with a learned potential, and not DFT (59 atoms): 19 s on one shared H100.", "rev-vdW-DF2 force constants of an adsorbate by finite differences in our DFT code (59 atoms): 196 s on 16 vCPUs (AMD EPYC)."]}